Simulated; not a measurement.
{"formula": "CrPd4", "space_group": "I4/m", "property": "Bader charges", "method": {"name": "r²SCAN, with Bader's analysis of the density", "program": "our DFT code", "known_error": "In our tests on over 100 crystals, our DFT code's and VASP's mean charges of an element differed by 0.01 e in the median, and by about 0.3 e at most, in perchlorates, where our DFT code's match a calculation with all the electrons."}, "notes": ["A Bader charge is not an oxidation state: in a salt it's usually smaller, and in an alloy it also counts how the atoms share the space.", "Our own script averages the atoms' charges, and gives any maximum of the density on a bond between two like atoms of a non-metal or metalloid to those atoms.", "Electrons between the atoms, as in an electride, count as an atom's unless the density has a maximum there.", "The remaining notes are on the crystal's structure and ground state.", "r²SCAN puts the magnetic metals Cr, Fe and Co too low in energy beside many of their compounds, so one that has been made can seem unstable, most of all where that element is among its competing phases.", "r²SCAN can give a metal moments that are too large, or that the real one lacks, and can choose the wrong order."], "structure": {"cell": {"a": 6.173, "c": 3.873}, "sites": [["Cr", "2a", 0, 0, 0], ["Pd", "8h", 0.2023, 0.4004, 0]], "relaxed_in": "r²SCAN", "starting_structure": "a calculated one, made by putting other elements into a structure from the Materials Project or the Crystallography Open Database and relaxing it with the learned potential PET-OMat"}, "values": {"mean_charges_e": {"Cr": 1.02, "Pd": -0.26}, "mean_basin_volumes_Å3": {"Cr": 10.7, "Pd": 15.8}}, "ground_state": {"method": "r²SCAN", "program": "our DFT code", "energy_above_hull_meV_per_atom": 11, "magnetic_order": "antiferromagnetic"}, "run_times": {"this_property": ["Our DFT code, r²SCAN single point with Bader charges (10 atoms, 576 k-points, spin-polarised): 34 s on 16 vCPUs (AMD EPYC)."]}}